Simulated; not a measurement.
{"subject": "Segregation of Cl in place of Si to the coincidence interface of tetragonal MoSi2(110) with bcc Ta(110)", "series": ["Guests in place of Si at the coincidence interface of tetragonal MoSi2(110) with bcc Ta(110), in which the guest changes", "Cl in place of Si at the interfaces of MoSi2 (C11b), in which the other material or the faces that meet changes"], "method": "Plane-wave PAW r²SCAN, at a cutoff of 450 eV, with no spin–orbit coupling, zero-point energy or entropy. The periodic cell has 164 sites and one guest for every 1.06 nm² of the interface, 9.1 Å from its images. Its size is fixed, and its second interface, whose atoms are held, is 13.6 Å away across the MoSi2. The learned potential PET-MAD proposed forms at the interface from 39 starts. r²SCAN relaxed 6 of those forms, mostly the likeliest to be lowest. The perfect crystal, in a cell of 81 sites, was searched likewise. Throughout, the perfect crystal included, the guest replaces one Si atom. It may prefer another sort of site, which isn't compared here. A guest beside a vacancy wasn't tried, and a large one may lie lower there. Nor was it tried on the sites of the Ta or inside that, where it may lie lower. Relaxations ran to 0.015 eV/Å, looser than the program's default, on 4 k-points with a Gaussian smearing of 0.25 eV. Each energy is a single point on 22 k-points, at a smearing of 0.15 eV, with a search for lower electronic states, extrapolated to no smearing. In those the program solves a few k-points and interpolates to the rest, which isn't its default, and the search's trials take a coarser mesh. The other cells' meshes are about as dense. The other methods are such single points on r²SCAN's lowest structures, scaled to their own volume of MoSi2: PBEsol (390 eV, lengths × 0.9978) and RPBE (390 eV, lengths × 1.0101). Neighbours are an element's atoms up to 1.25 times as far as its nearest. A segregation energy is a form's energy less that of the guest's lowest form in the perfect crystal, so a negative one means that the interface binds it. The perfect crystal's lowest form was also relaxed in r²SCAN in a cell of 432 sites. That changes its lowest energy by +0.02 eV in r²SCAN, +0.01 eV in PBEsol and +0.02 eV in RPBE, and the segregation energies count from there. Whether the guest would dissolve or precipitate isn't tested.", "known_errors": "In our tests on 6 cases at interfaces, twice the area moved the lowest segregation energy by 0.04 eV on average (8% of the mean size, and at most 0.11 eV), and the change in the work of separation by 0.07 eV on average (8% of the mean size, and at most 0.18 eV). Harder searches on other potentials found a form over 0.05 eV lower, in the bulk or at the interface, in none of 20 random cases, and on the faces in 4 of 20. None of those tests had a compound wire or SiO2. In MoSi2 and WSi2 a defect's energy can converge slowly with the cell's size. So a weak binding's sign may differ at a lower coverage. ", "lab_check": "Too few measurements could be compared to pass or fail our segregation energies at interfaces. Against the only one, a loosely measured enthalpy at Al's interface with Al₂O₃, r²SCAN bound the guest too weakly, by 57% of the measured size.", "clean_interface": {"method": "r²SCAN", "surface_cells_of_wire_and_partner": [3, 7], "angle_between_their_shortest_lattice_vectors_deg": 24.7, "wire_strain_percent": 0, "partner_principal_strains_percent": [1.4, -3.1], "wire_thickness_A": 13.6, "partner_thickness_A": 9.4, "wire_atoms_in_a_full_layer": 18, "wire_atoms_added_at_the_interface": 0, "wires_outer_layers": [{"atoms": 18, "spacing_from_the_partners_first_layer_A": 2.33}], "pairs_across_the_interface": {"Mo-Ta": {"shortest_A": 2.72, "within_3.89_A": {"pairs_per_nm2": 18.8, "mean_A": 3.07}}, "Si-Ta": {"shortest_A": 2.63, "within_3.37_A": {"pairs_per_nm2": 26.4, "mean_A": 2.77}}}, "work_of_separation_J_m2": 4.39, "work_of_parting_one_layer_within_the_wire_J_m2": 3.89, "found_by": "learned potentials' searches over translations and the number of the wire's formula units, with the lowest forms relaxed in r²SCAN. The orientation and termination were chosen, and the interface was kept sharp."}, "in_the_perfect_crystal": [{"form": "in place of Si", "r²SCAN": {"site_without_the_guest": {"neighbours": "9 Si at a mean 2.88 Å and 5 Mo at a mean 2.60 Å", "Voronoi_volume_A3": 13.4}, "guest_to_neighbours_A": {"Mo": [2.45, 2.73, 2.73, 2.73, 2.73], "Si": [2.66, 2.66, 2.66, 2.66, 2.79, 3.2, 3.2, 3.2, 3.21]}, "guest_Voronoi_volume_A3": 14.3, "largest_move_of_the_host_A": 0.12, "guest_Bader_charge_e": -0.69}}], "at_the_interface": [{"form": "in place of Si, 1.1 Å from the plane (the roomiest site)", "such_places_per_nm2": 3.77, "r²SCAN": {"site_without_the_guest": {"neighbours": "4 Si at a mean 2.62 Å, 4 Mo at a mean 2.61 Å and 2 Ta at a mean 2.73 Å", "Voronoi_volume_A3": 14.0}, "guest_off_that_site_A": 0.4, "guest_to_neighbours_A": {"Ta": [2.51, 2.55], "Mo": [2.53, 2.63, 2.75, 3.11], "Si": [2.62, 2.82, 2.84, 2.99]}, "guest_Voronoi_volume_A3": 15.2, "largest_move_of_the_host_A": 0.18, "guest_Bader_charge_e": -0.79, "segregation_energy_eV": -1.45}}, {"form": "in place of Si, 1.2 Å from the plane", "such_places_per_nm2": 3.77, "r²SCAN": {"site_without_the_guest": {"neighbours": "4 Si at a mean 2.61 Å, 4 Mo at a mean 2.61 Å and 2 Ta at a mean 2.69 Å", "Voronoi_volume_A3": 13.7}, "guest_to_neighbours_A": {"Ta": [2.45, 2.62], "Mo": [2.54, 2.59, 2.64, 2.98], "Si": [2.62, 2.74, 2.83, 2.94]}, "guest_Voronoi_volume_A3": 14.7, "largest_move_of_the_host_A": 0.15, "guest_Bader_charge_e": -0.8, "segregation_energy_eV": -1.39}}, {"form": "in place of Si, 1.1 Å from the plane", "such_places_per_nm2": 3.77, "r²SCAN": {"site_without_the_guest": {"neighbours": "4 Si at a mean 2.63 Å, 4 Mo at a mean 2.63 Å and 3 Ta at a mean 2.85 Å", "Voronoi_volume_A3": 14.0}, "guest_off_that_site_A": 0.32, "guest_to_neighbours_A": {"Ta": [2.44, 2.75, 2.91], "Mo": [2.57, 2.65, 2.66, 3.07], "Si": [2.71, 2.73, 2.81, 3.04]}, "guest_Voronoi_volume_A3": 15.1, "largest_move_of_the_host_A": 0.15, "guest_Bader_charge_e": -0.78, "segregation_energy_eV": -1.3}}, {"form": "in place of Si, 3.4 Å from the plane (the tightest site)", "such_places_per_nm2": 3.77, "r²SCAN": {"site_without_the_guest": {"neighbours": "5 Mo at a mean 2.60 Å and 8 Si at a mean 2.83 Å", "Voronoi_volume_A3": 13.3}, "guest_to_neighbours_A": {"Mo": [2.44, 2.55, 2.58, 2.66, 2.68], "Si": [2.69, 2.72, 2.76, 2.78, 2.81, 3.19, 3.22, 3.29, 3.33]}, "guest_Voronoi_volume_A3": 14.1, "largest_move_of_the_host_A": 0.25, "guest_Bader_charge_e": -0.71, "segregation_energy_eV": -0.67}}, {"form": "in place of Si, 3.4 Å from the plane", "such_places_per_nm2": 3.77, "r²SCAN": {"site_without_the_guest": {"neighbours": "5 Mo at a mean 2.60 Å and 8 Si at a mean 2.82 Å", "Voronoi_volume_A3": 13.3}, "guest_to_neighbours_A": {"Mo": [2.45, 2.57, 2.59, 2.61, 2.62], "Si": [2.7, 2.71, 2.74, 2.76, 2.79, 3.18, 3.21, 3.23, 3.29]}, "guest_Voronoi_volume_A3": 13.9, "largest_move_of_the_host_A": 0.17, "guest_Bader_charge_e": -0.71, "segregation_energy_eV": -0.66}}, {"form": "in place of Si, 3.4 Å from the plane", "such_places_per_nm2": 3.77, "r²SCAN": {"site_without_the_guest": {"neighbours": "5 Mo at a mean 2.60 Å and 9 Si at a mean 2.89 Å", "Voronoi_volume_A3": 13.4}, "guest_to_neighbours_A": {"Mo": [2.48, 2.5, 2.53, 2.78, 2.82], "Si": [2.65, 2.75, 2.77, 2.78, 2.79, 3.15, 3.22, 3.22]}, "guest_Voronoi_volume_A3": 14.3, "largest_move_of_the_host_A": 0.22, "guest_Bader_charge_e": -0.7, "segregation_energy_eV": -0.61}}], "lowest_form": {"segregation_energy_eV": {"r²SCAN": -1.45, "PBEsol": -1.22, "RPBE": -1.17}, "agreement": "The methods agree on the sign. In r²SCAN, PBEsol and RPBE the interface binds the guest. They span 0.28 eV, or 19% of the largest."}, "cohesion": {"method": "The cell is parted between its two materials by 13 Å of vacuum, with a dipole correction, and relaxed. The change in the work of separation is the guest's energy on the faces less that in its lowest form at the interface (Rice and Wang's measure), so a positive one strengthens it and a negative one embrittles it. This is ideal brittle parting, with no plasticity, and it matters only as far as the guest gathers there. r²SCAN relaxed 2 of the potential's forms on the faces. The two materials stay joined at the cell's second interface.", "lab_check": "This sort missed its lab check, of the sign of a guest's effect on adhesion. With the guest in the lowest form that counted on either face, r²SCAN (in some cases r²SCAN+rVV10) had the right sign in 12 of 13 cases where it lowers a measured adhesion, and in 6 of 11 where it raises one (3 of 11 before we found values on oxides' faces unsound, and stopped counting them). With the guest kept on the wire's face those were 9 of 13 and 9 of 11. Most of the measurements are loose, and a bare face can be far more reactive than a real one.", "with_the_guest_on_the_face_of_the_wire": {"form": "1.8 Å beyond the outermost plane of the face of MoSi2, with one Si site left empty 2.4 Å away", "r²SCAN": {"site_without_the_guest": {"neighbours": "4 Si at a mean 2.61 Å and 4 Mo at a mean 2.61 Å"}, "guest_off_that_site_A": 2.39, "guest_to_neighbours_A": {"Si": [2.32], "Mo": [2.6]}, "largest_move_of_the_host_A": 0.12, "guest_Bader_charge_e": -0.71, "change_in_work_function_eV": 0.2, "segregation_energy_eV": -5.05}, "change_in_work_of_separation_eV_per_guest": {"r²SCAN": -3.6, "PBEsol": -2.98, "RPBE": -3.59}, "at_this_coverage": {"r²SCAN": {"J_m2": -0.54, "percent_of_the_clean_work": -12.4}}, "agreement": "The methods agree on the sign. In r²SCAN, PBEsol and RPBE it lowers the work of this parting, which isn't the easiest. They span 0.62 eV, or 17% of the largest."}, "with_the_guest_on_the_face_of_the_other_material": {"form": "1.8 Å beyond the outermost plane of the face of Ta, with one Si site left empty on the other face", "r²SCAN": {"site_without_the_guest": {"neighbours": "4 Si at a mean 2.61 Å and 4 Mo at a mean 2.61 Å"}, "guest_to_neighbours_A": {"Ta": [2.53, 2.53, 2.9, 2.91]}, "largest_move_of_the_host_A": 0.12, "guest_Bader_charge_e": -0.73, "change_in_work_function_eV": -0.14, "segregation_energy_eV": -6.18}, "change_in_work_of_separation_eV_per_guest": {"r²SCAN": -4.73, "PBEsol": -3.98, "RPBE": -4.47}, "at_this_coverage": {"r²SCAN": {"J_m2": -0.71, "percent_of_the_clean_work": -16.3}}, "agreement": "The methods agree on the sign. In r²SCAN, PBEsol and RPBE it lowers the work of separation of the interface. They span 0.75 eV, or 16% of the largest."}, "notes_on_the_results": {"doubts": ["The clean MoSi2 parts more easily within itself, so this isn't where the joint would break, and its own atoms may also gain by staying on the other face."]}}, "structure": {"about": "The lowest form at the interface, relaxed in r²SCAN, in Å, from the guest outwards. The interface is normal to z.", "cell": [[-4.539, 7.837, 0.0], [-9.013, -7.837, 0.0], [0.0, 0.0, 23.066]], "atoms": "Cl 0.00 0.00 0.00; Ta 0.06 -1.29 2.15; Mo 2.11 1.30 -0.49; Ta 0.46 1.51 2.00; Si 2.26 -1.27 -0.36; Mo -0.11 -2.60 -0.40; Mo -2.40 1.26 -0.45; Si -0.19 2.80 -0.27; Si -2.43 -1.40 -0.46; Si 1.00 0.64 -2.75; Mo -1.29 -0.72 -2.73; Ta -2.58 -0.12 2.02; Si 0.99 -1.96 -2.63; Si -1.25 1.90 -2.61; Ta 3.02 0.35 1.94; Ta -2.11 2.61 2.01; Ta 2.62 -2.47 1.95; Mo 3.26 -0.67 -2.67; Mo 0.99 3.24 -2.66; Si -1.23 -3.31 -2.64; Si 4.40 0.04 -0.40; Ta -2.79 -2.83 1.92; Si -3.50 0.60 -2.66; Si 2.12 -3.91 -0.36; Si 2.11 3.93 -0.39; Ta -0.22 -4.01 1.99; Ta -1.05 0.71 4.34; Si -4.59 -0.17 -0.33; Si 3.26 1.92 -2.66; Ta 1.55 -0.42 4.38; Si -2.31 -4.09 -0.33; Ta 0.73 4.32 1.93; Si -3.51 -2.02 -2.69; Si -0.14 -0.05 -4.95; Ta 3.28 3.23 1.89; Ta -1.40 -2.10 4.36; Si 4.42 2.50 -0.40; Mo -0.12 5.25 -0.50; Ta 1.86 2.40 4.32; Si -0.08 -5.30 -0.39; Mo -4.61 -2.71 -0.49; Mo 1.02 -4.60 -2.62; Si -1.26 4.54 -2.66; Mo 2.13 1.27 -4.94; Si 2.15 -1.34 -4.92; Ta 1.22 -3.22 4.34; Ta -5.08 1.10 1.92; Si -0.12 2.58 -4.92; Mo -0.10 -2.66 -4.93; Si -2.36 -1.34 -4.91; Mo -2.38 1.28 -4.93; Ta -0.73 3.50 4.34; Ta 5.56 -0.67 1.89; Ta -3.66 1.83 4.33; Ta -3.98 -0.95 4.34; Ta -5.43 -1.71 1.91; Ta 4.12 -1.53 4.31; Si 5.53 0.62 -2.68; Si 3.26 4.53 -2.68; Ta 4.43 1.28 4.34; Mo -3.48 -4.63 -2.67; Mo -5.76 -0.70 -2.68; Si 1.00 5.84 -2.68; Si 4.39 -0.04 -4.93; Si 2.12 3.87 -4.92; Si -1.22 -5.93 -2.67; Si 2.14 -3.97 -4.92; Ta -3.16 -5.63 1.91; Ta -1.70 -4.88 4.34; Si -2.37 -3.96 -4.92; Ta 0.07 -1.25 6.65; Si -4.64 -0.04 -4.93; Si 2.17 6.42 -0.40; Ta 0.40 1.54 6.64; Mo -2.33 -6.62 -0.49; Si 4.41 2.58 -4.93; Ta 2.15 5.21 4.34; Ta -2.54 -0.12 6.64; Ta -4.29 -3.75 4.29; Mo -0.14 5.19 -4.93; Si -0.08 -5.25 -4.92; Mo -4.63 -2.66 -4.94; Si 1.02 0.62 -7.19; Ta 2.98 0.42 6.68; Mo -1.24 -0.69 -7.20; Ta -2.19 2.67 6.63; Si 1.01 -2.00 -7.19; Ta 2.66 -2.38 6.63; Si -1.26 1.92 -7.19; Ta -0.26 -4.05 6.64; Ta -2.85 -2.91 6.63; Ta -6.56 0.17 4.30; Mo 3.27 -0.69 -7.18; Mo 1.00 3.23 -7.18; Ta 0.71 4.35 6.67; Si -1.22 -3.29 -7.19; Si -3.49 0.62 -7.19; Ta 3.28 3.23 6.64; Si 3.26 1.92 -7.20; Si -3.50 -2.00 -7.19; Si 2.14 6.50 -4.93; Ta -5.12 1.01 6.63; Mo -2.35 -6.57 -4.93; Si -1.25 4.54 -7.19; Mo 1.03 -4.61 -7.20; Ta 5.55 -0.68 6.65; Ta -5.44 -1.79 6.67; Ta -1.06 0.68 8.97; Si 5.55 0.62 -7.19; Si 3.27 4.54 -7.19; Ta 1.48 -0.51 9.04; Mo -3.48 -4.61 -7.18; Mo -5.75 -0.69 -7.18; Ta -1.41 -2.05 8.97; Si 0.99 5.83 -7.19; Ta -3.16 -5.71 6.67; Si -1.23 -5.92 -7.19; Si -0.12 -0.02 -9.47; Ta 1.84 2.31 9.05; Ta 1.21 -3.24 8.97; Ta -0.79 3.41 9.04; Mo 2.13 1.29 -9.44; Si 2.15 -1.32 -9.45; Si -0.12 2.60 -9.45; Mo -0.10 -2.65 -9.47; Mo -2.37 1.27 -9.47; Si -2.36 -1.36 -9.47; Ta -3.68 1.86 8.97; Ta -3.95 -0.86 9.04; Ta 4.11 -1.61 9.05; Ta 4.41 1.27 9.08; Ta -1.68 -4.78 9.04; Si 4.41 -0.04 -9.43; Si 2.14 3.88 -9.43; Si 2.15 -3.94 -9.47; Si -2.35 -3.97 -9.44; Si -4.62 -0.05 -9.44; Ta 2.14 5.19 9.08; Ta -4.31 -3.68 9.05; Si 4.40 2.58 -9.44; Mo -0.14 5.21 -9.44; Mo -4.61 -2.67 -9.44; Si -0.09 -5.28 -9.47; Si 0.97 0.77 11.28; Mo -1.23 -0.69 11.39; Si 1.01 -1.95 11.34; Si -1.26 1.96 11.34; Si 2.13 6.50 -9.43; Mo -2.34 -6.58 -9.44; Si -3.48 0.58 11.34; Si -1.21 -3.34 11.34; Mo 3.26 -0.63 11.45; Mo 0.99 3.29 11.45; Si 3.25 2.00 11.36; Si -3.44 -2.14 11.28; Ta -2.04 -7.60 9.05; Si -1.30 4.68 11.28; Mo 1.04 -4.61 11.39; Si 3.30 4.47 11.36; Si 5.57 0.55 11.36; Mo -5.72 -0.75 11.45; Mo -3.46 -4.67 11.45; Si 0.98 5.91 11.36; Si -1.17 -6.06 11.28"}, "run_times": ["relaxations with the learned potential PET-MAD, which propose the guest's sites, 3 runs (81 to 164 atoms): 35 to 341 s each on 16 vCPUs (AMD EPYC).", "r²SCAN relaxation, 15 runs (81 to 164 atoms): 65 to 3,347 s each on 8 vCPUs (AMD EPYC, Intel Xeon).", "r²SCAN single point, with a search for lower electronic states, in the DFT code, 4 runs (81 atoms): 231 to 364 s each on 8 vCPUs (AMD EPYC).", "PBEsol stresses of the perfect crystal, for its lattice, in the DFT code (3 atoms): 20 s on 16 vCPUs (AMD EPYC).", "PBEsol single point, with a search for lower electronic states, in the DFT code, 4 runs (81 atoms): 127 to 183 s each on 8 vCPUs (AMD EPYC).", "RPBE stresses of the perfect crystal, for its lattice, in the DFT code (3 atoms): 19 s on 16 vCPUs (AMD EPYC).", "RPBE single point, with a search for lower electronic states, in the DFT code, 4 runs (81 atoms): 148 to 352 s each on 8 vCPUs (AMD EPYC, Intel Xeon).", "r²SCAN single point, with a search for lower electronic states, in the DFT code, 2 runs (164 atoms): 55 to 122 s each on one H200.", "r²SCAN single point, with a search for lower electronic states, in the DFT code, 6 runs (164 atoms): 1,003 to 3,774 s each on 16 vCPUs (AMD EPYC, Intel Xeon).", "PBEsol single point, with a search for lower electronic states, in the DFT code, 3 runs (164 atoms): 480 to 2,345 s each on 16 vCPUs (AMD EPYC, Intel Xeon).", "RPBE single point, with a search for lower electronic states, in the DFT code, 3 runs (164 atoms): 561 to 2,642 s each on 16 vCPUs (AMD EPYC, AMD EPYC 9755, Intel Xeon).", "r²SCAN single point, with a search for lower electronic states, in the DFT code, 4 runs (164 to 432 atoms): 69 to 96 s each on one H100.", "PBEsol single point, with a search for lower electronic states, in the DFT code, 4 runs (164 to 432 atoms): 21 to 45 s each on one H100.", "RPBE single point, with a search for lower electronic states, in the DFT code, 4 runs (164 to 432 atoms): 23 to 47 s each on one H100.", "rev-vdW-DF2 stresses of the perfect crystal, for its lattice, in the DFT code (3 atoms): 36 s on 16 vCPUs (Intel Xeon).", "rev-vdW-DF2 single point, with a search for lower electronic states, in the DFT code, 2 runs (81 atoms): 102 to 119 s each on 8 vCPUs (AMD EPYC).", "r²SCAN relaxation (432 atoms): 22 s on one H100.", "rev-vdW-DF2 single point, with a search for lower electronic states, in the DFT code, 2 runs (432 atoms): 25 to 34 s each on one H100."]}